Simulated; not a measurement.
{"formula": "KEuGe2O6", "space_group": "C2/c", "property": "Bader charges", "method": {"name": "r²SCAN, with Bader's analysis of the density", "program": "our DFT code", "known_error": "In our tests on over 100 crystals, our DFT code's and VASP's mean charges of an element differed by 0.01 e in the median, and by about 0.3 e at most, in perchlorates, where our DFT code's match a calculation with all the electrons."}, "notes": ["A Bader charge is not an oxidation state: in a salt it's usually smaller, and in an alloy it also counts how the atoms share the space.", "Our own script averages the atoms' charges, and gives any maximum of the density on a bond between two like atoms of a non-metal or metalloid to those atoms.", "The remaining notes are on the crystal's structure and ground state.", "r²SCAN puts Eu's filled 4f levels too high, which narrows the gap of a compound of divalent Eu or closes it, and its volume can be 5% too small. It also binds trivalent Eu too weakly, by about 0.6 eV for each Eu atom beyond its usual error, in our test against measurement.", "Beside the open 4f shell of trivalent Ce, Eu or Yb, the gap in r²SCAN usually opens at the 4f levels, and was 4 to 8 times too narrow in our tests on five oxides.", "r²SCAN can choose the wrong magnetic order, or give one to a crystal that really has none."], "caution": "The crystal's structure or ground state is in some doubt; see the notes after the results.", "values": {"mean_charges_e": {"K": 0.88, "Eu": 2.18, "Ge": 2.43, "O": -1.32}, "mean_basin_volumes_Å3": {"K": 19.6, "Eu": 15.5, "Ge": 8.0, "O": 16.3}}, "structure": {"cell": {"a": 8.672, "b": 10.925, "c": 19.268, "beta": 102.25}, "sites": [["K", "4e", 0, 0.1052, 0.25], ["K", "8f", 0.1828, 0.3951, 0.5743], ["Eu", "4e", 0, 0.6423, 0.25], ["Eu", "8f", 0.1797, 0.2082, 0.0822], ["Ge", "8f", 0.0269, 0.0887, 0.5931], ["Ge", "8f", 0.1136, 0.4194, 0.3928], ["Ge", "8f", 0.2343, 0.3669, 0.2592], ["O", "8f", -0.0031, 0.0664, 0.3976], ["O", "8f", 0.0228, 0.3745, 0.06], ["O", "8f", 0.0742, 0.1546, 0.6808], ["O", "8f", 0.104, 0.326, 0.3162], ["O", "8f", 0.1088, 0.4254, 0.8717], ["O", "8f", 0.1313, 0.1671, 0.9573], ["O", "8f", 0.1948, 0.1176, 0.5553], ["O", "8f", 0.1936, 0.4894, 0.7243], ["O", "8f", 0.2467, 0.2511, 0.7979]], "relaxed_in": "r²SCAN", "starting_structure": "a measured one from the Crystallography Open Database"}, "ground_state": {"method": "r²SCAN", "program": "our DFT code", "energy_above_hull_meV_per_atom": 0, "magnetic_order": "ferromagnetic", "kind_of_order_is_decided_in_this_method": false}, "notes_on_the_results": {"notes": ["The remaining notes are on the crystal's structure and ground state.", "Its Eu has a moment of about 6 μB, which marks it as trivalent, or nearly so. The real trivalent ion has no moment in its ground state, since its orbital moment, which is left out here, cancels its spin. r²SCAN also puts its one empty majority-spin 4f level at or just above the Fermi level, which closes any real gap or makes it far too narrow.", "The magnetic order is undecided, since the lowest states are too close to rank with confidence.", "The gap depends on the order: in r²SCAN and on the same k-points, another state, with opposed spins and no net moment, has a gap that is 0.08 eV wider."]}, "run_times": {"this_property": ["Our DFT code, r²SCAN single point with Bader charges (60 atoms, 50 k-points, spin-polarised): 12 min on 16 vCPUs (Intel Xeon)."]}}